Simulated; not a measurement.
{"formula": "ThOSe", "space_group": "P4/nmm", "property": "point defect", "of": {"defect": "interstitial Th"}, "method": {"name": "HSE06 supercell at one k-point, with the atoms held where r²SCAN left them after a search in PBEsol, and corrected for its size", "program": "VASP 6.6.1, with our DFT code for the band gap and the permittivities, and pydefect 0.10.1 for the correction"}, "notes": ["Charges from +4 to +2 were calculated, in a supercell of 48 atoms whose images lie 10.7 Å apart. There, at one mean-value k-point, away from Γ, VASP relaxed ten defect structures with PBEsol, and then, with r²SCAN, the best at each charge that the defect held. A relaxation stops, often at its first step in the second functional, once it is predicted to gain under 4 meV more in the first or 8 meV in the second, and that gain is counted. One that runs out of steps may have up to 50 meV left. The size correction (after Kumagai and Oba) uses a static permittivity of 22 to 26 by axis.", "Where Th has a partly filled d or f shell, its levels are less sure, since its structures and spins come from semilocal functionals, and a hybrid too can misplace such a shell. Much of the conduction-band bottom lies on Th, whose 5f levels r²SCAN misplaces, so the defect's levels are less sure than usual.", "Each charge's spin was chosen at a k-point that splits degenerate levels, and in PBEsol unless another came close there, so a higher one may be the true one. Only its likeliest places were calculated, so a lower one may have been missed. Only the nearest neighbours are listed, so longer bonds may be left out.", "The remaining notes are on the crystal's structure and ground state.", "The gap in r²SCAN is typically 20 to 30% too narrow, by our tests.", "With spin–orbit coupling a gap in r²SCAN is usually too narrow, so it needn't be nearer the real one than the gap without."], "caution": "Some of these results are doubtful; see the notes after them.", "structure": {"origin_choice": 2, "cell": {"a": 4.038, "c": 7.071}, "sites": [["Th", "2c", 0.25, 0.25, 0.1876], ["O", "2a", 0.75, 0.25, 0], ["Se", "2c", 0.25, 0.25, 0.6384]], "relaxed_in": "r²SCAN", "starting_structure": "a measured one from the Crystallography Open Database"}, "values": {"host_band_gap_eV": 1.61, "stable_charges": null, "transition_levels": [{"charges": "+4/+3", "above_valence_band_eV": 1.25, "below_conduction_band_eV": 0.36}, {"charges": "+3/+2", "above_valence_band_eV": 1.52, "below_conduction_band_eV": 0.09}, {"charges": "+2/+1", "above_valence_band_eV": null, "below_conduction_band_eV": null}, {"charges": "+1/0", "above_valence_band_eV": null, "below_conduction_band_eV": null}]}, "ground_state": {"method": "r²SCAN", "program": "our DFT code", "energy_above_hull_meV_per_atom": 0, "magnetic_order": "none"}, "notes_on_the_results": {"notes": ["VASP then ran HSE06 on four of the defect's structures and on the perfect cell, with the atoms held. Those are the states that were stable in r²SCAN or might become so, with any other spin that lay lowest in PBEsol but that neither of the two could hold, and the hybrid hasn't tested any other charge. The valence-band top is the perfect cell's highest level, moved by r²SCAN's step from its k-point to the true top, and the gap of 1.6 eV is HSE06's by our DFT code. These values leave out spin–orbit coupling, which narrows the ground state's gap by 0.20 eV.", "As the Fermi level rises through the gap, the defect's charge seems to go from +4 to +3, then +2, then +1, then 0. (+4/+3) lies 1.25 eV above the valence-band top and 0.36 eV below the conduction-band bottom. (+3/+2) lies 1.52 eV above the valence-band top and 0.09 eV below the conduction-band bottom. (+2/+1) isn't settled: at a charge of +1, its electron might trap itself in so polar a crystal, and no distortion that would trap it was calculated. (+1/0) isn't settled: at a charge of +1, its electron might trap itself in so polar a crystal, and no distortion that would trap it was calculated. It isn't known whether the defect can turn negative.", "Counting from the valence-band top, the study from r²SCAN's energies, in the same gap, has (+4/+3) at 1.18 eV; (+3/+2) at 1.44 eV; (+2/+1) not settled; (+1/0) not settled. Not all of that study's levels are settled.", "At a charge of +4, it has 1 O at 2.51 Å and 4 Se at 2.61 to 2.66 Å. At a charge of +3, with one unpaired electron and 52% of the atoms' spin on one Th, it has 4 Se at 2.61 Å. At a charge of +2, it has 4 Se at 2.63 Å.", "In r²SCAN another spin lay about as low at a charge of +2. The hybrid may not have been run with that spin, so such a charge may be more stable than it seems here."], "on_the_method": {"known_error": "This sort of defect wasn't checked systematically, but donors' levels deeper than 0.1 eV were 0.3 eV from measured ones on average, and anion vacancies' 0.5 eV."}}, "run_times": {"this_property": ["Our DFT code, r²SCAN single point (6 atoms, 72 k-points): 6 s on 4 vCPUs (AMD EPYC).", "Our DFT code, HSE06 single point (6 atoms, 128 k-points): 35 s on 16 vCPUs (AMD EPYC).", "Our DFT code, r²SCAN single point with band energies (6 atoms, 144 k-points, bands at 4 k-points): 7 s on 4 vCPUs (AMD EPYC).", "Our DFT code, r²SCAN DFPT Γ-point phonons, permittivity and Born charges with their ground state (6 atoms, 192 k-points, further k-points of its own for the field's response): 34 s on 16 vCPUs (AMD EPYC).", "pydefect, finite-size charge corrections, 22 runs: 2 to 3 s each on 4 vCPUs, summing to 49 s.", "Its runs, timed or not, include those on the perfect crystal, and the semilocal search for the defect's structures."]}}